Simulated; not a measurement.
{"formula": "C5H4Cl2Cu3N3", "space_group": "P2_1/m", "property": "orbital make-up of the electronic states", "method": {"name": "r²SCAN+rVV10, with Löwdin's projections of the states", "program": "our DFT code", "known_error": "In our tests on 61 crystals, our DFT code and VASP agreed within 0.05 eV on a centre and 1 point on a share nine times in ten, but another choice of orbitals often changes a share by 10 to 60% of itself, and typically moves a centre by 0.1 eV, or by 0.3 for an early metal's d and 0.7 for a metal's p."}, "notes": ["Our DFT code projects the states on free atoms' orbitals, made orthogonal by Löwdin's method, and our own script averages over energy, so counts and shares are approximate.", "A shell's centre is the mean energy of the middle 80% of its filled states, over all its element's atoms, and its marks are the means around their 10% and 90% points. Its count includes its share of the bonds, so a formally empty shell has one too.", "What a shell has below the lowest energy that is counted, as in the 2s bands of N, O and F, is left out, so its count can be short.", "Energies are from the valence-band top, and states are counted down to −12 eV. A shell may have gaps between its marks, so its centre is a mean and needn't be a level. Weight in a distant band can pull a mark far out, and the centre too.", "The shares of the highest filled and the lowest empty state are means over any states that are degenerate with them. Those within 0.3 eV can differ, since a flatter band nearby can outweigh that state.", "The rest of the states lies in shells that aren't named, such as most elements' outer s, or in no orbital, as between the atoms. Most metals' empty p shells aren't projected on, so their neighbours' counts and shares take in part of that weight.", "The remaining notes are on the crystal's structure and ground state.", "r²SCAN binds monovalent Cu in halides too weakly against divalent Cu and the metal, by 0.3 to 0.5 eV for each Cu atom in our tests against measurement. So it makes the real CuCl, CuBr and CuI unstable, and halides with less Cu too stable.", "r²SCAN+rVV10 puts Cu's and Ag's filled d levels too high, so such a compound's gap is typically 0.6 to 1.1 eV too narrow, and can close."], "caution": "The crystal's structure or ground state is in some doubt; see the notes after the results.", "values": {"filled_shells": {"Cu 3d": {"electrons_per_atom": 9.7, "centre_eV": -1.38, "lower_mark_eV": -3.6, "upper_mark_eV": -0.4}, "C 2p": {"electrons_per_atom": 2.5, "centre_eV": -6.19, "lower_mark_eV": -9.7, "upper_mark_eV": -2.9}, "N 2p": {"electrons_per_atom": 3.4, "centre_eV": -5.62, "lower_mark_eV": -9.2, "upper_mark_eV": -2.2}, "H 1s": {"electrons_per_atom": 0.6, "centre_eV": -7.35, "lower_mark_eV": -9.7, "upper_mark_eV": -4.9}, "Cl 3p": {"electrons_per_atom": 5.6, "centre_eV": -4.13, "lower_mark_eV": -5.3, "upper_mark_eV": -1.2}}, "shares_within_0.3_eV_of_the_valence_band_top_percent": {"Cu 3d": 73, "Cl 3p": 12, "N 2p": 8, "C 2p": 2, "the rest": 4}, "shares_within_0.3_eV_of_the_conduction_band_bottom_percent": {"N 2p": 53, "C 2p": 36, "Cu 3d": 6, "Cl 3p": 1, "the rest": 4}, "shares_of_the_highest_filled_state_percent": {"Cu 3d": 71, "Cl 3p": 13, "N 2p": 10, "C 2p": 3, "H 1s": 1, "the rest": 3}, "shares_of_the_lowest_empty_state_percent": {"N 2p": 52, "C 2p": 35, "Cu 3d": 6, "Cl 3p": 2, "the rest": 5}}, "structure": {"cell": {"a": 3.521, "b": 16.795, "c": 6.963, "beta": 90.99}, "sites": [["Cu", "2e", 0.108, 0.25, 0.372], ["Cu", "4f", 0.4373, 0.1767, 0.758], ["C", "2e", 0.3449, 0.25, 0.9609], ["C", "4f", 0.3812, 0.0024, 0.8171], ["C", "4f", 0.4187, 0.5693, 0.9138], ["N", "2e", 0.2825, 0.25, 0.1271], ["N", "4f", 0.4615, 0.072, 0.9027], ["H", "4f", 0.2836, 0.0042, 0.6686], ["H", "4f", 0.355, 0.6254, 0.8435], ["Cl", "4f", 0.0923, 0.6422, 0.4621]], "relaxed_in": "r²SCAN+rVV10", "starting_structure": "a measured one from the Crystallography Open Database"}, "ground_state": {"method": "r²SCAN+rVV10", "program": "our DFT code", "energy_above_hull_meV_per_atom": 220, "magnetic_order": "none"}, "notes_on_the_results": {"notes": ["The remaining notes are on the crystal's structure and ground state.", "Its volume ends 5% smaller than in the measured structure from which it began."]}, "run_times": {"this_property": ["Our DFT code, r²SCAN+rVV10 single point with density of states (34 atoms, 120 k-points, 512-point k-mesh for the density of states): 93 s on 16 vCPUs (AMD EPYC)."]}}